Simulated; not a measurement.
{"formula": "Ba2NdSbO6", "space_group": "R-3", "property": "point defect", "of": {"defect": "N on O's site"}, "method": {"name": "r²SCAN supercell at one k-point, searched from several starting structures in PBEsol, relaxed in VASP, given its energies by single points in our DFT code, corrected for its size, and set against HSE06's band edges", "program": "VASP 6.6.1 for the supercells' structures, with our DFT code for their energies, our DFT code for the band edges and the permittivity, and pydefect 0.10.1 for the correction", "known_error": "Twenty-four acceptors' levels were 0.26 eV from measured ones on average, and mostly too deep; formation energies were 0.5 eV off for Schottky and Frenkel pairs, nearly all in halides, and a like calculation of neutral oxygen vacancies was 0.8 eV off. All those tests but the oxygen vacancies' had VASP's energies for the supercells, and not our DFT code's. The cells weren't relaxed again in our DFT code, which would usually change the energies only slightly. A capture's relaxation and emission peak are more sensitive to that."}, "notes": ["Charges from +3 to −1 were calculated, in a supercell of 60 atoms whose images lie 10.5 Å apart. There, at one mean-value k-point, away from Γ, VASP relaxed 17 defect structures with PBEsol, and then, with r²SCAN, the best at each charge that the defect held. A relaxation stops, often at its first step in the second functional, once it is predicted to gain under 4 meV more in the first or 8 meV in the second, and that gain is counted. One that runs out of steps may have up to 50 meV left. The size correction (after Kumagai and Oba) uses a static permittivity of 21 to 26 by axis.", "The remaining notes are on the crystal's structure and ground state.", "Nd is calculated as trivalent, with its 4f electrons held in the core, so their moment and levels are left out. Its PAW file is pslibrary's, regenerated with an added f projector that was set by agreement with VASP.", "The gap in r²SCAN is usually too narrow, but the 4f levels that are left out, above all Pr's and Tb's, can really lie inside a wide gap, and make the real one narrower still.", "The ground state's values with spin–orbit coupling are our DFT code's without it, plus the changes that VASP finds in r²SCAN, since our DFT code can't add it with our PAW files that hold 4f electrons in the core."], "caution": "Some of these results are doubtful; see the notes after them.", "structure": {"cell": {"a": 6.087, "c": 14.798}, "sites": [["Ba", "6c", 0, 0, 0.251], ["Nd", "3a", 0, 0, 0], ["Sb", "3b", 0, 0, 0.5], ["O", "18f", 0.0273, 0.4727, 0.2443]], "relaxed_in": "r²SCAN", "starting_structure": "a calculated one from the Materials Project"}, "values": {"host_band_gap_eV": 5.73, "stable_charges": null, "transition_levels": [{"charges": "+3/+2", "above_valence_band_eV": null, "below_conduction_band_eV": null}, {"charges": "+2/0", "above_valence_band_eV": null, "below_conduction_band_eV": null}, {"charges": "0/-1", "above_valence_band_eV": 2.3, "below_conduction_band_eV": 3.43}], "formation_energy_with_fermi_level_at_valence_band_top_eV": {"+3": null, "+2": null, "+1": null, "0": 3.04, "-1": 5.34}, "formation_energy_with_fermi_level_in_mid_gap_eV": 2.47, "growth_for_these_energies": {"favours_the_defect": "most", "chemical_potentials_from_elements_at_0_K_eV": {"N": -1.03, "O": -3.25}, "in_equilibrium_with": ["N₂ gas at 1000 K and 1 bar", "solid BaO from the Materials Project", "solid BaNd₂O₄ from the Materials Project", "solid Ba₃Sb₄O from the Materials Project"]}, "unpaired_electrons": {"+3": null, "+2": null, "0": 1, "-1": 0}, "capture_of_a_carrier": {"charge_before": 0, "captures": "electron", "zero_phonon_line_eV": 3.43, "relaxation_energy_eV": null, "mean_phonon_energy_meV": null, "huang_rhys_factor": null, "classical_barrier_to_nonradiative_capture_eV": null, "emission_peak_if_radiative_eV": null, "emission_width_at_300_K_eV": null}}, "ground_state": {"method": "r²SCAN", "program": "our DFT code", "energy_above_hull_meV_per_atom": 0, "magnetic_order_without_4f_moments": "none"}, "notes_on_the_results": {"notes": ["Aligned by the mean electrostatic potential, HSE06's valence-band top lies 0.78 eV below r²SCAN's, and its conduction-band bottom 0.20 eV above r²SCAN's, whose gap is 4.75 eV with the supercell's settings. These values leave out spin–orbit coupling, which hardly changes the ground state's gap. The 4f electrons of Nd are held in the core, so any band edge, level or trapping that they would bring is left out. Unless it is said below, a deep level stays put while those edges move, so its depth changes by that edge's shift.", "The formation energies and levels are from single points in our DFT code with r²SCAN, at the same k-point, on the structures that VASP relaxed: the perfect cell's and the defect's at charges of +3, +2, +1, 0 and −1. The elements' energies are our DFT code's too, as the chemical potentials are. The structures, the spins, the orbitals that decide which states count and the relaxation that follows a capture are VASP's. So are r²SCAN's own gap and band edges above, and the energy by which the perfect crystal traps a carrier, which therefore compares only roughly with the energies here. Our DFT code holds the 4f electrons of Nd in the core too, with an f projector that was set by agreement with VASP.", "A charge between +2 and 0 may be stable too.", "At a charge of −1, it has 1 Sb at 1.99 Å, 1 Nd at 2.27 Å and 1 Ba at 2.84 Å, where O had 1 Sb at 2.00 Å, 1 Nd at 2.33 Å and 1 Ba at 2.80 Å. At a charge of 0, with one unpaired electron and 77% of the atoms' spin on one N, it has 1 Sb at 2.03 Å, 1 Nd at 2.39 Å and 1 Ba at 2.86 Å, where O had 1 Sb at 2.00 Å, 1 Nd at 2.33 Å and 1 Ba at 2.80 Å. At a charge of +2, with one unpaired electron and 86% of the atoms' spin on one N and one O, it has 1 O at 1.35 Å and 1 Sb at 2.06 Å, where O had 1 Sb at 2.00 Å, 1 Nd at 2.33 Å and 1 Ba at 2.80 Å (of which 1 Ba is now 3.80 Å away and 1 Nd is now 2.76 Å away), and lies 1.0 Å off the site, and one O atom has moved 0.8 Å off its site. At a charge of +3, it has 1 O at 1.26 Å and 1 Sb at 2.09 Å, where O had 1 Sb at 2.00 Å, 1 Nd at 2.33 Å and 1 Ba at 2.80 Å (of which 1 Ba is now 3.76 Å away and 1 Nd is now 2.96 Å away), and lies 1.1 Å off the site, and one O atom has moved 0.9 Å off its site.", "At a charge of 0 the defect can capture an electron from the conduction-band bottom, which frees 3.43 eV. The energy that the atoms then give to phonons is too sensitive to the small forces that were left on the initial structure, so it isn't given, and nor is what follows from it. Any error in HSE06's gap passes into these energies. The electron is taken from its band's edge, though by this method it first traps itself in this crystal, by 0.76 eV, which would lower the zero-phonon line by as much.", "N₂ and O₂ are taken as no richer than at 1000 K and 1 bar, and all else is at 0 K. With the Fermi level near enough to the valence-band top, or less than 0.39 eV below the conduction-band bottom, its energy is below zero, so it would form until it had pushed the Fermi level back.", "By this method, the last hole at a charge of +3 is bound hardly more deeply, if at all, than one that traps itself in the perfect crystal, which gains 0.48 eV with its self-interaction avoided. So it may belong or pass to the host, and that charge may not be stable. Only the nearest neighbours are listed, so longer bonds may be left out. HSE06 often makes so wide a gap too narrow, by a few tenths of an eV or, in the widest, by over 2 eV, so levels may lie further from one edge or both than is given, and one just inside the true gap may be missed. The edges' error also passes into the formation energies of charged states, and of those with a shallow or localised carrier.", "With two or more holes, this defect may have a lower structure than the search found, since the atoms around it can then bond or move in more ways than were tried. So the values that this is likeliest to change aren't given, and the others are for the structures that were found."]}, "run_times": {"this_property": ["Our DFT code, r²SCAN single point (10 atoms, 4×4×4 k-mesh): 4 s on 4 vCPUs (AMD EPYC).", "Our DFT code, HSE06 single point with band energies (10 atoms, 3×3×3 k-mesh, bands at 1 k-point): 17 s on 16 vCPUs (Intel Xeon).", "Our DFT code, r²SCAN single point with band energies (10 atoms, 5×5×5 k-mesh, bands at 4 k-points): 8 s on 4 vCPUs (Intel Xeon).", "Our DFT code, r²SCAN DFPT Γ-point phonons, permittivity and Born charges with their ground state (10 atoms, 4×4×4 k-mesh, 4×4×4 k-mesh for the field's response in a reduced basis, 8×8×8 k-mesh for the sum of the electric susceptibility): 2.8 min on 16 vCPUs (AMD EPYC).", "pydefect, finite-size charge corrections, 21 runs: 1 to 3 s each on 4 vCPUs (AMD EPYC), summing to 50 s.", "Our DFT code, r²SCAN single point, 6 runs (60 atoms, 1 k-point): from 14 s to 28 s (spin-polarised) on 16 vCPUs (Intel Xeon), summing to 2.1 min.", "Its runs, timed or not, include those on the perfect crystal, and any on an element, but not those behind its hull of competing phases."]}}